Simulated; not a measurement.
{"formula": "HgGa4As4Se", "space_group": "R3m", "property": "band gap under pressure", "method": {"name": "r²SCAN+rVV10, from cells of slightly less and more volume with the shape and atoms relaxed, at 0 K", "program": "dft", "known_error": "In our tests of r²SCAN on nine mostly stiff crystals without moments, the gap's dE/d ln V was on average 1.0 eV from the measured one and its dE/dP 7 meV per GPa, though a soft crystal's error per GPa can be many times that."}, "notes": ["The slopes leave out spin–orbit coupling, which can change them.", "The remaining notes are on the crystal's structure and ground state.", "Without spin–orbit coupling, a narrow gap in r²SCAN+rVV10 of a compound of Sb, Te, Hg or Tl can be too wide as well as too narrow.", "With spin–orbit coupling a gap in r²SCAN+rVV10 is usually too narrow, so it needn't be nearer the real one than the gap without."], "values": {"gap_slope_with_pressure_meV_per_GPa": 88.2, "gap_slope_with_log_volume_eV": -6.17, "least_direct_gap_slope_with_log_volume_eV": -6.17, "hydrostatic_bulk_modulus_GPa": 70.0}, "structure": {"cell": {"a": 4.026, "c": 50.365}, "sites": [["Hg", "3a", 0, 0, 0], ["Ga", "3a", 0, 0, 0.1949], ["Ga", "3a", 0, 0, 0.3992], ["Ga", "3a", 0, 0, 0.5925], ["Ga", "3a", 0, 0, 0.7971], ["As", "3a", 0, 0, 0.0503], ["As", "3a", 0, 0, 0.2436], ["As", "3a", 0, 0, 0.4479], ["As", "3a", 0, 0, 0.8457], ["Se", "3a", 0, 0, 0.6402]], "relaxed_in": "r²SCAN+rVV10", "starting_structure": "a calculated one, made by putting other elements into a structure from the Materials Project or the Crystallography Open Database and relaxing it with the learned potential PET-OMat"}, "ground_state": {"method": "r²SCAN+rVV10", "program": "dft", "energy_above_hull_meV_per_atom": 17, "band_gap_eV": 0.56, "band_gap_with_spin_orbit_eV": 0.45, "magnetic_order": "none"}, "notes_on_the_results": {"notes": ["With 2% less and more volume (steps of 0.02 in ln V), and the shape and atoms relaxed, the pressure changes by +1.47 and −1.34 GPa, which is a bulk modulus of 70.0 GPa. Each 1% of volume changes a by 0.36% and c by 0.28%.", "The r²SCAN+rVV10 gap changes by +124 meV when squeezed and by −123 meV when stretched, so dE/d ln V is −6.17 eV and dE/dP is 88.2 meV per GPa.", "The gap stays direct, so the least direct gap has nearly the same slope."]}, "run_times": {"this_property": ["r²SCAN+rVV10 relaxation in a fixed cell, 5 runs (10 atoms, 196 k-points): from 8 s (2 steps) to 21 s (5 steps) on 16 vCPUs (AMD EPYC), summing to 73 s.", "r²SCAN+rVV10 single point with band energies, 3 runs (10 atoms, 121 k-points, bands at 19 k-points): 12 s each on 4 vCPUs (AMD EPYC), summing to 36 s.", "Together these used 22 vCPU-minutes."]}}